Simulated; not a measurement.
{"property": "formation energy and charge levels of a defect in a 2D semiconductor or insulator", "host": "monolayer MoSe₂ (2H)", "formula": "MoSe2", "defect": "Pt on a site of Mo beside a vacancy on a site of Se", "symbol": "Pt_Mo–v_Se", "series": ["Atoms on a site of Mo, beside a vacancy on a site of Se, in monolayer MoSe₂, with what is put in changing", "Monolayers with Pt on the site of a cation beside a vacancy on the site of an anion, with the host changing"], "method": "Plane-wave PAW DFT in our DFT code, on a free-standing monolayer that repeats only in its plane, with no symmetry and no vibrations. r²SCAN+rVV10 made 100 rough relaxations in a cell of 48 sites at one k-point, from different sites, remade bonds, random moves and net spins, and from the lowest neutral shapes among 120 relaxations in a learned potential. The search had no starts from the learned potential PET-MAD. In 3,051 other cases its starts gave a neutral form over 0.1 eV (4% of a typical gap) below the other first starts' in 1.0%, and such a form of another defect in 2.4%. That test covered only neutral states. r²SCAN+rVV10 relaxed the lowest few at each charge in the main cell of 108 sites at Γ, and HSE06, which has no dispersion here, relaxed the lowest few of those, and each charge's shape at the next. r²SCAN+rVV10 also tried HSE06's lowest. rev-vdW-DF2 relaxed only r²SCAN+rVV10's lowest, or failing that HSE06's. Each of these three functionals has its own lattice, which is held. Forces were brought under 0.025 eV/Å. The charges from −2 to +2 were tried. The screened hybrid is a single point on HSE06's structure. It is r²SCAN with a share of exact exchange that follows the sheet's calculated screening, from 6% at short range to 100% at long range. Spin–orbit coupling is only in the values that name it, which are single points with any moment along the normal. Each listed charge's lowest state in the main cell was tested by our DFT code's search for lower electronic states. A charged cell is corrected to a lone defect by our own form of the dielectric-slab correction (after Komsa and others, Phys. Rev. X 4, 031044), with r²SCAN+rVV10's static polarisabilities and the far atoms' potentials.", "lab_check_and_known_error": "This kind missed its lab check for levels, sites and ionisation energies, and passed it for the type of doping. The levels were measured by tunnelling in Mo and W dichalcogenides on substrates, while these sheets are free, and are themselves uncertain by 0.1 to 0.35 eV. With spin–orbit shifts added, HSE06's one-electron levels missed 21 measured depths by 0.30 eV on average (14% of the gap, against a mark of 10%), mostly by being shallower, and ordered 87% of clearly different pairs rightly. Its charge transition levels missed 12 by 0.29 eV (15%), the screened hybrid's by 0.27 (14%), and both ordered only 55% rightly. HSE06 had the measured type of doping in 24 of 26 cases, and the site, shape or spin in 10 of 14, some of them measured on thicker crystals, and two hosts' ionisation energies missed by 3% on average. Before doubtful measurements were set aside those were 25 of 29, 10 of 15 and, for three hosts, 6%. No formation energy was checked against a measurement. In r²SCAN+rVV10, and mostly in Mo and W dichalcogenides, a cell about twice as large moved formation energies and levels by 0.02 eV on average (under 1% of the mean energy or gap), though a shallow carrier's can move by 0.2. In that functional VASP repeated 49 formation energies to 0.02 eV on average (0.7% of their mean size), and 99 levels to under 0.01 eV (0.3% of the gap). In 59 cases from across this kind, a search with three times the starts found an HSE06 state that was over 0.1 eV lower (4% of a typical gap) at 10 of 195 charges, by up to 0.85 eV, though at none in a Mo or W dichalcogenide.", "definitions": "A defect counts as named while its guests stay near their sites and no other atom leaves its own by most of a bond. Other defects of the same atoms, such as swaps, weren't searched in full. Charge transition levels are thermodynamic, between the lowest shapes and spins found at each charge, and include the weakly screened energy of charging a sheet in vacuum. Of the band gaps, only the screened hybrid's and G₀W₀'s have that energy too, so a level just beyond another method's edge (a negative depth) can be inside a free sheet's gap. The screened hybrid's depths can be a few tenths of an eV too large, as its gap is mostly wider than G₀W₀'s and lacks spin–orbit coupling. A substrate or a dielectric would narrow the gap, and make donors and acceptors shallower. A carrier spreads over the cell if its mean weight on the outer half of the atoms is over 60% of that on all. A charge that is only such a carrier isn't counted, and a method that doesn't hold a charge has no value for its levels. A defect that is positive at mid-gap acts as a donor, and one that is negative as an acceptor, while a neutral one may still be a deep trap. There two charges are given where a level lies within 0.1 eV, and a neutral defect's spread carrier counts as given up. The screening length is 2π times the in-plane polarisability. One-electron levels are Kohn–Sham eigenvalues above that method's valence band, aligned by the far atoms with no charge correction. They're among the ten bands on either side of the last filled one, less those that spread over the cell. Without spin or spin–orbit coupling each holds two electrons. HSE06's solid reservoirs have r²SCAN+rVV10's cells, which are scaled to its own minimum unless they hold layers, chains or molecules. In a limit that is rich in one of the host's elements, the monolayer sets the other's, and no further compound is considered. A method in which the monolayer is unstable against its elements has no such limits. Heights count from the bent sheet, and nearest atoms are in Å from the defect's middle, with z along the normal. Moments are Hirshfeld's. A small v is a vacancy.", "notes": ["HSE06 suits metals poorly, so its formation energies that rest on metallic Pt are less sure, though the levels don't rest on that. In HSE06, r²SCAN+rVV10 and rev-vdW-DF2 that metal has a cohesion of about 4.9, 6.1 and 5.9 eV an atom.", "Pt_Mo–v_Se(+2) has opposed moments in HSE06, which favours them, so it may be a broken-symmetry stand-in for the true spin state. Its largest moment is 0.8 μB there, and 0.6 in r²SCAN+rVV10.", "Pt_Mo–v_Se(+1) has opposed moments in HSE06, which favours them, so it may be a broken-symmetry stand-in for the true spin state. Its largest moment is 0.8 μB there, and 0.6 in r²SCAN+rVV10.", "Pt_Mo–v_Se(0) has opposed moments in HSE06, which favours them, so it may be a broken-symmetry stand-in for the true spin state. Its largest moment is 0.5 μB there, and 0.0 in r²SCAN+rVV10.", "Pt_Mo–v_Se(-1) has opposed moments in HSE06, which favours them, so it may be a broken-symmetry stand-in for the true spin state. Its largest moment is 1.2 μB there, and 0.9 in r²SCAN+rVV10.", "Pt_Mo–v_Se(-2) has opposed moments in HSE06, which favours them, so it may be a broken-symmetry stand-in for the true spin state. Its largest moment is 1.4 μB there, and 1.1 in r²SCAN+rVV10."], "host_values": {"lattice_constants_Å": {"HSE06": [3.281], "r²SCAN+rVV10": [3.304], "rev-vdW-DF2": [3.304]}, "bonds_in_HSE06_Å": {"Mo–Se": [2.51]}, "band_gap_eV": {"HSE06": 1.98, "screened hybrid": 2.44, "r²SCAN+rVV10": 1.57, "rev-vdW-DF2": 1.49, "r²SCAN+rVV10 with spin–orbit coupling": 1.46, "G₀W₀ from r²SCAN, on HSE06's structure": 2.18}, "valence_band_from_the_vacuum_eV": {"HSE06": -5.72, "screened hybrid": -5.99, "r²SCAN+rVV10": -5.58, "rev-vdW-DF2": -5.53, "r²SCAN+rVV10 with spin–orbit coupling": -5.48}, "static_screening_length_in_r²SCAN+rVV10_Å": 49.5, "carriers_trapped_by_the_perfect_sheet": {"about": "In the same cells and methods, the sheet with no defect was searched for a pair of holes or of electrons that traps itself, from joined atoms and broken bonds, and in HSE06 for a single carrier, from a few distortions. A positive depth means that they are lower trapped than in the band, and a negative one that the state is metastable. No barrier to trapping was calculated, and none of this was checked against a measurement.", "states": [{"carriers": "an electron", "structure_in_HSE06": "No bond is made or broken. The largest moment is 0.53 μB, on Mo.", "transition": "(0/-1)", "below_the_conduction_band_eV": {"HSE06": -0.29, "screened hybrid": -0.07}}]}, "formation_energy_eV_per_formula_unit": {"HSE06": -2.31, "r²SCAN+rVV10": -2.05, "rev-vdW-DF2": -1.85}}, "formation_energy_when_neutral_eV": {"from fcc Pt, bcc Mo and solid Se (P3_121)": {"HSE06": 4.83, "r²SCAN+rVV10": 5.0, "rev-vdW-DF2": 4.79}, "on the two limits": "They are lower bounds, since a guest's own compounds with the host's elements may form first, which can raise them by several eV.", "Mo-rich, with Pt from fcc Pt": {"HSE06": 3.68, "r²SCAN+rVV10": 3.98, "rev-vdW-DF2": 3.86}, "Se-rich, with Pt from fcc Pt": {"HSE06": 2.53, "r²SCAN+rVV10": 2.96, "rev-vdW-DF2": 2.94}}, "energy_to_part_it_into_its_two_neutral_defects_eV": {"HSE06": 1.91, "r²SCAN+rVV10": 1.73, "rev-vdW-DF2": 1.67}, "charge_with_the_Fermi_level_at_mid_gap": {"HSE06": "0", "screened hybrid": "0", "r²SCAN+rVV10": "0", "rev-vdW-DF2": "0"}, "charges_stable_within_the_gap": {"HSE06": [1, 0, -1], "screened hybrid": [1, 0, -1]}, "charge_transition_levels": [{"transition": "(+2/+1)", "from_the_vacuum_eV": {"HSE06": -6.09, "screened hybrid": -6.07, "r²SCAN+rVV10": -6.11, "rev-vdW-DF2": -6.1, "r²SCAN+rVV10 with spin–orbit coupling": -6.1}, "above_the_valence_band_eV": {"HSE06": -0.37, "screened hybrid": -0.09, "r²SCAN+rVV10": -0.53, "rev-vdW-DF2": -0.57, "r²SCAN+rVV10 with spin–orbit coupling": -0.62}, "below_the_conduction_band_eV": {"HSE06": 2.34, "screened hybrid": 2.52, "r²SCAN+rVV10": 2.1, "rev-vdW-DF2": 2.06, "r²SCAN+rVV10 with spin–orbit coupling": 2.08}}, {"transition": "(+1/0)", "from_the_vacuum_eV": {"HSE06": -5.25, "screened hybrid": -5.24, "r²SCAN+rVV10": -5.29, "rev-vdW-DF2": -5.33, "r²SCAN+rVV10 with spin–orbit coupling": -5.29}, "above_the_valence_band_eV": {"HSE06": 0.47, "screened hybrid": 0.75, "r²SCAN+rVV10": 0.29, "rev-vdW-DF2": 0.21, "r²SCAN+rVV10 with spin–orbit coupling": 0.19}, "below_the_conduction_band_eV": {"HSE06": 1.51, "screened hybrid": 1.69, "r²SCAN+rVV10": 1.28, "rev-vdW-DF2": 1.29, "r²SCAN+rVV10 with spin–orbit coupling": 1.27}}, {"transition": "(0/-1)", "from_the_vacuum_eV": {"HSE06": -4.21, "screened hybrid": -4.18, "r²SCAN+rVV10": -4.22, "rev-vdW-DF2": -4.19, "r²SCAN+rVV10 with spin–orbit coupling": -4.23}, "above_the_valence_band_eV": {"HSE06": 1.51, "screened hybrid": 1.81, "r²SCAN+rVV10": 1.36, "rev-vdW-DF2": 1.35, "r²SCAN+rVV10 with spin–orbit coupling": 1.25}, "below_the_conduction_band_eV": {"HSE06": 0.47, "screened hybrid": 0.63, "r²SCAN+rVV10": 0.21, "rev-vdW-DF2": 0.15, "r²SCAN+rVV10 with spin–orbit coupling": 0.21}}, {"transition": "(-1/-2)", "from_the_vacuum_eV": {"HSE06": -3.56, "screened hybrid": -3.51, "r²SCAN+rVV10": -3.54, "rev-vdW-DF2": -3.32, "r²SCAN+rVV10 with spin–orbit coupling": -3.54}, "above_the_valence_band_eV": {"HSE06": 2.17, "screened hybrid": 2.48, "r²SCAN+rVV10": 2.04, "rev-vdW-DF2": 2.21, "r²SCAN+rVV10 with spin–orbit coupling": 1.94}, "below_the_conduction_band_eV": {"HSE06": -0.19, "screened hybrid": -0.04, "r²SCAN+rVV10": -0.47, "rev-vdW-DF2": -0.72, "r²SCAN+rVV10 with spin–orbit coupling": -0.48}, "notes_on_the_results": {"caution": ["In HSE06 and the screened hybrid the perfect sheet's own level for trapped electrons is deeper than this one or within 0.2 eV of it, so in this step the defect holds them little better, if at all."]}}], "agreement_of_the_methods": "HSE06, r²SCAN+rVV10 and rev-vdW-DF2 agree on the sign of the formation energy from the elements, and span 0.21 eV, or 4% of the largest. HSE06, screened hybrid, r²SCAN+rVV10 and rev-vdW-DF2 agree on its charge at mid-gap. From the vacuum, the 4 functionals' (+2/+1) levels span 0.04 eV, or 2% of HSE06's gap. From the vacuum, the 4 functionals' (+1/0) levels span 0.09 eV, or 5% of HSE06's gap. From the vacuum, the 4 functionals' (0/-1) levels span 0.04 eV, or 2% of HSE06's gap. From the vacuum, the 4 functionals' (-1/-2) levels span 0.24 eV, or 12% of HSE06's gap.", "states": [{"charge": 2, "method": "HSE06", "net_spin_μB": 0, "structure": "One Pt lies 0.15 Å along the normal and 0.29 Å sideways from a site of Mo, with 5 Se at 2.46 (×2), 2.48 (×2) and 2.55 Å and 4 Mo at 3.06 (×2) and 3.36 (×2) Å. A site of Se is empty, and around it Mo–Mo is 3.27 Å, against 3.28 Å in the perfect sheet. The two sites are 2.51 Å apart.", "largest_moments_μB": ["Mo 0.76", "Mo -0.76", "Mo -0.10", "Mo 0.10"], "Bader_charges_e": ["Pt -0.19"], "one_electron_levels_in_the_gap_eV": {"HSE06": ["0.95: up, empty, 63% on Mo, 31% on Se, 6% on Pt", "1.23: up, empty, 60% on Mo, 32% on Se, 8% on Pt", "1.30: up, empty, 54% on Mo, 33% on Se, 13% on Pt", "1.74: up, empty, 72% on Mo, 26% on Se", "1.90: up, empty, 62% on Se, 24% on Pt, 13% on Mo", "0.95: down, empty, 63% on Mo, 31% on Se, 6% on Pt", "1.23: down, empty, 60% on Mo, 32% on Se, 8% on Pt", "1.30: down, empty, 54% on Mo, 33% on Se, 13% on Pt", "1.74: down, empty, 72% on Mo, 26% on Se", "1.90: down, empty, 62% on Se, 24% on Pt, 13% on Mo"], "r²SCAN+rVV10 with spin–orbit coupling": ["0.44 (×2): empty", "0.72 (×2): empty", "0.82 (×2): empty", "1.17 (×2): empty", "1.35 (×2): empty", "1.39 (×2): empty"]}, "charge_correction_eV": 2.85, "nearest_atoms": ["Pt 0.00 -1.09 -0.21", "Se -1.66 -1.68 1.54", "Se 1.65 -1.68 1.54", "Se 0.00 1.03 -1.62", "Se 1.76 -1.81 -1.77", "Se -1.76 -1.81 -1.77", "Mo -1.64 2.12 -0.13", "Mo 1.64 2.12 -0.13", "Mo 1.68 -3.64 -0.06", "Mo -1.68 -3.64 -0.06", "Se -3.21 1.11 1.57", "Se 3.21 1.11 1.57", "Se -1.60 3.89 1.63", "Se 1.60 3.89 1.63", "Mo 3.34 -0.80 -0.07", "Mo -3.34 -0.80 -0.07", "Se 0.00 -4.61 -1.68"], "next_states_found": [{"higher_by_eV": {"HSE06": 0.07}, "net_spin_μB": 2, "structure": "One Pt lies 0.14 Å along the normal and 0.34 Å sideways from a site of Mo, with 5 Se at 2.46 (×2), 2.48 (×2) and 2.56 Å and 4 Mo at 3.02 (×2) and 3.37 (×2) Å. A site of Se is empty, and around it Mo–Mo is 3.32 Å, against 3.28 Å in the perfect sheet. The two sites are 2.52 Å apart."}]}, {"charge": 1, "method": "HSE06", "net_spin_μB": 1, "structure": "One Pt lies 0.15 Å along the normal and 0.40 Å sideways from a site of Mo, with 5 Se at 2.45 (×2), 2.48 (×2) and 2.56 Å and 3 Mo at 2.95, 3.04 and 3.22 Å. A site of Se is empty, and around it Mo–Mo is 3.31 Å, against 3.28 Å in the perfect sheet. The two sites are 2.51 Å apart.", "largest_moments_μB": ["Mo 0.79", "Mo 0.46", "Mo -0.40", "Mo 0.07", "Mo 0.06", "Pt 0.05"], "Bader_charges_e": ["Pt -0.17"], "one_electron_levels_in_the_gap_eV": {"HSE06": ["0.19: up, filled, 65% on Mo, 31% on Se", "1.34: up, empty, 64% on Mo, 28% on Se, 8% on Pt", "1.48: up, empty, 48% on Mo, 40% on Se, 13% on Pt", "1.82: up, empty, 75% on Mo, 23% on Se", "0.01: down, filled, 70% on Mo, 29% on Se", "1.19: down, empty, 62% on Mo, 32% on Se, 6% on Pt", "1.48: down, empty, 60% on Mo, 29% on Se, 12% on Pt", "1.55: down, empty, 55% on Mo, 37% on Se, 8% on Pt", "1.88: down, empty, 73% on Mo, 25% on Se"], "r²SCAN+rVV10 with spin–orbit coupling": ["0.08: filled", "0.16: filled", "0.63: empty", "0.82: empty", "0.93: empty", "0.99: empty", "1.03: empty", "1.24: empty", "1.31: empty", "1.44: empty"]}, "charge_correction_eV": 0.72, "nearest_atoms": ["Pt -0.07 -1.13 -0.21", "Se 1.68 -1.55 1.49", "Se 0.11 1.03 -1.57", "Se -1.77 -1.83 -1.82", "Se -1.65 -1.71 1.57", "Se 1.78 -1.70 -1.73", "Mo -1.54 2.14 -0.13", "Mo 1.77 2.13 -0.11", "Mo -1.64 -3.63 -0.07", "Mo 1.74 -3.57 -0.05", "Se -3.12 1.13 1.56", "Se -1.51 3.92 1.63", "Mo -3.27 -0.80 -0.08", "Se 1.70 3.93 1.62", "Se 3.33 1.18 1.60", "Mo 3.46 -0.70 -0.08", "Se 0.07 -4.56 -1.68", "Se 0.06 -4.50 1.60"], "next_states_found": [{"higher_by_eV": {"HSE06": 0.28}, "net_spin_μB": 3, "structure": "One Pt lies 0.16 Å along the normal and 0.42 Å sideways from a site of Mo, with 5 Se at 2.45 (×2), 2.46, 2.48 and 2.56 Å and 3 Mo at 2.94, 3.02 and 3.26 Å. A site of Se is empty, and around it Mo–Mo is 3.45 Å, against 3.28 Å in the perfect sheet. The two sites are 2.52 Å apart."}]}, {"charge": 0, "method": "HSE06", "net_spin_μB": 0, "structure": "One Pt lies 0.15 Å along the normal and 0.51 Å sideways from a site of Mo, with 5 Se at 2.45 (×4) and 2.58 Å and 4 Mo at 2.90 (×2) and 3.47 (×2) Å. A site of Se is empty, and around it Mo–Mo is 3.36 Å, against 3.28 Å in the perfect sheet. The two sites are 2.51 Å apart.", "largest_moments_μB": ["Mo 0.49", "Mo -0.49", "Mo 0.48", "Mo -0.48", "Mo 0.07", "Mo -0.07", "Mo 0.05"], "Bader_charges_e": ["Pt -0.12"], "one_electron_levels_in_the_gap_eV": {"HSE06": ["0.05: up, filled, 68% on Mo, 31% on Se", "0.38: up, filled, 62% on Mo, 33% on Se, 5% on Pt", "1.55: up, empty, 68% on Mo, 26% on Se, 6% on Pt", "1.69: up, empty, 49% on Mo, 39% on Se, 11% on Pt", "1.93: up, empty, 75% on Mo, 24% on Se", "0.05: down, filled, 68% on Mo, 31% on Se", "0.38: down, filled, 62% on Mo, 33% on Se, 5% on Pt", "1.55: down, empty, 68% on Mo, 26% on Se, 6% on Pt", "1.69: down, empty, 49% on Mo, 39% on Se, 11% on Pt", "1.93: down, empty, 75% on Mo, 24% on Se"], "r²SCAN+rVV10 with spin–orbit coupling": ["0.17 (×2): filled", "0.39 (×2): filled", "1.01 (×2): empty", "1.20 (×2): empty", "1.32 (×2): empty"]}, "nearest_atoms": ["Pt 0.00 -1.20 -0.21", "Se 0.00 1.03 -1.49", "Se 1.70 -1.56 1.52", "Se -1.70 -1.56 1.52", "Se 1.81 -1.69 -1.77", "Se -1.81 -1.69 -1.77", "Mo -1.68 2.18 -0.11", "Mo 1.68 2.18 -0.11", "Mo 1.72 -3.53 -0.06", "Mo -1.72 -3.53 -0.06", "Se -1.61 3.98 1.63", "Se 1.61 3.98 1.63", "Se 3.25 1.22 1.59", "Se -3.25 1.22 1.59", "Mo 3.43 -0.66 -0.09", "Mo -3.43 -0.66 -0.08", "Se 0.00 -4.48 -1.68", "Se 0.00 -4.42 1.59"], "next_states_found": [{"higher_by_eV": {"HSE06": 0.18}, "net_spin_μB": 2, "structure": "One Pt lies 0.16 Å along the normal and 0.50 Å sideways from a site of Mo, with 5 Se at 2.45 (×4) and 2.58 Å and 3 Mo at 2.90, 2.92 and 3.43 Å. A site of Se is empty, and around it Mo–Mo is 3.42 Å, against 3.28 Å in the perfect sheet. The two sites are 2.52 Å apart. Its moments are opposed (a broken-symmetry state), so this isn't a true gap between multiplets."}]}, {"charge": -1, "method": "HSE06", "net_spin_μB": 1, "structure": "One Pt lies 0.17 Å along the normal and 0.58 Å sideways from a site of Mo, with 5 Se at 2.43 (×4) and 2.56 Å and 3 Mo at 2.86, 2.88 and 3.47 Å. A site of Se is empty, and around it Mo–Mo is 3.45 Å, against 3.28 Å in the perfect sheet. The two sites are 2.51 Å apart.", "largest_moments_μB": ["Mo 1.25", "Mo -0.61", "Mo 0.55", "Mo -0.50", "Mo 0.09", "Mo 0.06", "Mo -0.06"], "Bader_charges_e": ["Pt -0.10"], "one_electron_levels_in_the_gap_eV": {"HSE06": ["0.20: up, filled, 68% on Mo, 31% on Se", "0.43: up, filled, 62% on Mo, 34% on Se", "0.84: up, filled, 63% on Mo, 32% on Se, 5% on Pt", "1.76: up, empty, 52% on Mo, 36% on Se, 12% on Pt", "0.20: down, filled, 66% on Mo, 33% on Se", "0.59: down, filled, 63% on Mo, 33% on Se", "1.64: down, empty, 67% on Mo, 27% on Se, 6% on Pt", "1.88: down, empty, 49% on Mo, 41% on Se, 10% on Pt"], "r²SCAN+rVV10 with spin–orbit coupling": ["0.24: filled", "0.32: filled", "0.44: filled", "0.59: filled", "0.85: filled", "1.16: empty", "1.27: empty", "1.35: empty", "1.41: empty"]}, "charge_correction_eV": 0.71, "nearest_atoms": ["Pt -0.02 -1.23 -0.23", "Se 0.05 1.04 -1.39", "Se 1.69 -1.51 1.48", "Se -1.83 -1.68 -1.79", "Se 1.82 -1.64 -1.77", "Se -1.70 -1.55 1.51", "Mo -1.66 2.21 -0.09", "Mo 1.79 2.30 -0.10", "Mo -1.72 -3.52 -0.07", "Mo 1.74 -3.51 -0.07", "Se -1.58 4.02 1.64", "Se -3.23 1.24 1.60", "Se 1.66 4.06 1.64", "Se 3.29 1.23 1.61", "Mo 3.46 -0.62 -0.08", "Mo -3.43 -0.65 -0.09", "Se 0.01 -4.45 -1.68", "Se 0.01 -4.39 1.57"], "next_states_found": [{"higher_by_eV": {"HSE06": 0.18}, "net_spin_μB": 3, "structure": "One Pt lies 0.17 Å along the normal and 0.58 Å sideways from a site of Mo, with 5 Se at 2.43 (×4) and 2.53 Å and 3 Mo at 2.85, 2.90 and 3.41 Å. A site of Se is empty, and around it Mo–Mo is 3.60 Å, against 3.28 Å in the perfect sheet. The two sites are 2.52 Å apart. Its moments are opposed (a broken-symmetry state), so this isn't a true gap between multiplets."}]}, {"charge": -2, "method": "HSE06", "net_spin_μB": 2, "structure": "One Pt lies 0.16 Å along the normal and 0.66 Å sideways from a site of Mo, with 5 Se at 2.42 (×4) and 2.53 Å and 2 Mo at 2.84 Å. A site of Se is empty, and around it Mo–Mo is 3.60 Å, against 3.28 Å in the perfect sheet. The two sites are 2.51 Å apart.", "largest_moments_μB": ["Mo 1.39", "Mo 1.39", "Mo -0.57", "Mo -0.56", "Mo -0.19", "Mo 0.10", "Mo 0.10"], "Bader_charges_e": ["Pt -0.09"], "one_electron_levels_in_the_gap_eV": {"HSE06": ["0.30: up, filled, 63% on Mo, 36% on Se", "0.42: up, filled, 68% on Mo, 30% on Se", "0.73: up, filled, 64% on Mo, 35% on Se", "0.90: up, filled, 64% on Mo, 29% on Se, 7% on Pt", "1.95: up, empty, 50% on Mo, 41% on Se, 9% on Pt", "0.16: down, filled, 63% on Mo, 35% on Se", "0.57: down, filled, 66% on Mo, 30% on Se", "0.64: down, filled, 62% on Mo, 35% on Se", "1.94: down, empty, 56% on Mo, 34% on Se, 10% on Pt"], "r²SCAN+rVV10 with spin–orbit coupling": ["0.17: filled", "0.35: filled", "0.50: filled", "0.58: filled", "0.67: filled", "0.80: filled", "0.89: filled", "1.43: empty"]}, "charge_correction_eV": 2.86, "nearest_atoms": ["Pt 0.00 -1.27 -0.21", "Se 0.00 1.05 -1.19", "Se 1.71 -1.51 1.50", "Se -1.71 -1.51 1.50", "Se 1.83 -1.63 -1.76", "Se -1.83 -1.63 -1.76", "Mo -1.80 2.34 -0.09", "Mo 1.80 2.34 -0.10", "Mo 1.75 -3.50 -0.07", "Mo -1.75 -3.50 -0.07", "Se -1.64 4.11 1.64", "Se 1.64 4.11 1.64", "Se 3.28 1.25 1.62", "Se -3.28 1.25 1.62", "Mo 3.47 -0.61 -0.08", "Mo -3.47 -0.61 -0.08", "Se 0.00 -4.42 -1.68", "Se 0.00 -4.37 1.57"], "next_states_found": [{"higher_by_eV": {"HSE06": 0.05}, "net_spin_μB": 0, "structure": "One Pt lies 0.19 Å along the normal and 0.62 Å sideways from a site of Mo, with 5 Se at 2.43 (×4) and 2.52 Å and 2 Mo at 2.85 Å. A site of Se is empty, and around it Mo–Mo is 3.54 Å, against 3.28 Å in the perfect sheet. The two sites are 2.52 Å apart. Its moments are opposed (a broken-symmetry state), so this isn't a true gap between multiplets."}, {"higher_by_eV": {"HSE06": 0.2}, "net_spin_μB": 4, "structure": "One Pt lies 0.16 Å along the normal and 0.64 Å sideways from a site of Mo, with 5 Se at 2.43 (×4) and 2.54 Å and 2 Mo at 2.85 Å. A site of Se is empty, and around it Mo–Mo is 3.54 Å, against 3.28 Å in the perfect sheet. The two sites are 2.52 Å apart. Its moments are opposed (a broken-symmetry state), so this isn't a true gap between multiplets."}]}], "lowest_neutral_shapes_of_the_search": [{"method": "r²SCAN+rVV10, roughly, in the small cell", "above_the_lowest_eV": 0.0, "net_spin_μB": 0, "structure": "One Pt lies 0.13 Å along the normal and 0.61 Å sideways from a site of Mo, with 5 Se at 2.45 (×4) and 2.58 Å and 2 Mo at 2.86 Å. A site of Se is empty, and around it Mo–Mo is 3.36 Å, against 3.30 Å in the perfect sheet. The two sites are 2.53 Å apart."}, {"method": "r²SCAN+rVV10, roughly, in the small cell", "above_the_lowest_eV": 0.57, "net_spin_μB": 0, "structure": "One Pt lies 0.27 Å along the normal and 0.62 Å sideways from a site of Mo, with 4 Se at 2.45 (×2), 2.47 and 2.55 Å and 3 Mo at 2.75, 2.89 and 3.30 Å. From it, that site's other neighbours are 1 Se at 3.50 Å. A site of Se is empty, and around it Mo–Mo is 3.23 Å, against 3.30 Å in the perfect sheet. The two sites are 2.53 Å apart."}, {"method": "r²SCAN+rVV10, roughly, in the small cell", "above_the_lowest_eV": 0.9, "net_spin_μB": 0, "structure": "One Se lies 1.46 Å from the sheet's middle plane, in a hollow, with 1 Pt at 2.44 Å, 2 Mo at 2.65 Å and 1 Se at 2.79 Å. One Pt lies 0.22 Å along the normal and 0.42 Å sideways from a site of Mo, with 5 Se at 2.42, 2.45 (×2) and 2.50 (×2) Å and 4 Mo at 3.01 (×2) and 3.33 (×2) Å. A site of Se is empty, and around it Mo–Mo is 3.46 Å, against 3.30 Å in the perfect sheet. A site of Se is empty, and around it Mo–Mo is 3.46 Å, against 3.30 Å in the perfect sheet."}], "run_times": ["r²SCAN+rVV10 single point in our DFT code (48 atoms): 16 s on 4 vCPUs (AMD EPYC).", "r²SCAN+rVV10 rough relaxations of the search, up to eight in turn, in our DFT code, 23 runs (47 atoms): 67 to 2,164 s each on 4 vCPUs (AMD EPYC 9755).", "relaxations with a learned potential, and not DFT (47 atoms): 7 s on one shared H100.", "r²SCAN+rVV10 single point in our DFT code, 7 runs (107 to 108 atoms): 47 to 344 s each on 16 vCPUs (AMD EPYC, AMD EPYC 9755, Intel Xeon 6975P-C).", "r²SCAN+rVV10 relaxation in our DFT code, 18 runs (107 atoms): 180 to 649 s each on 16 vCPUs (AMD EPYC 9755).", "HSE06 single point in our DFT code (108 atoms): 18 s on one H200.", "HSE06 relaxation in our DFT code, 25 runs (107 atoms): 13 to 53 s each on one H100.", "HSE06 search for a lower electronic state in our DFT code, 5 runs (107 atoms): 45 to 56 s each on one H100.", "r²SCAN+rVV10 search for a lower electronic state in our DFT code, 8 runs (107 atoms): 668 to 3,556 s each on 16 vCPUs (AMD EPYC 9755, Intel Xeon 6975P-C).", "screened hybrid single point in our DFT code (108 atoms): 43 s on one H200.", "screened hybrid single point with a search for a lower electronic state in our DFT code, 5 runs (107 atoms): 162 to 186 s each on one H100.", "rev-vdW-DF2 single point in our DFT code (108 atoms): 30 s on 16 vCPUs (AMD EPYC).", "rev-vdW-DF2 relaxation with a search for a lower electronic state in our DFT code, 5 runs (107 atoms): 156 to 574 s each on 16 vCPUs (AMD EPYC 9755).", "r²SCAN+rVV10 spin–orbit single point in our DFT code (108 atoms): 20 s on one H200.", "r²SCAN+rVV10 spin–orbit single point with a search for a lower electronic state in our DFT code, 5 runs (107 atoms): 29 to 76 s each on one H100."]}